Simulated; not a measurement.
{"formula": "CaAu3Si2", "space_group": "C2/m", "property": "Mössbauer parameters", "of": {"nucleus": "197Au"}, "method": {"name": "r²SCAN", "program": "dft", "known_error": "Those of linear gold(I) were 11 to 38% too small, and those of square-planar gold(III) up to 1.9 mm/s off, most of all where the measured one is near zero."}, "notes": ["Spin–orbit coupling is left out, which can move the gradients at and beside Au. In our tests it moved some heavy elements' by next to nothing, and Bi's in Bi₂Se₃ by over half.", "The line was fitted to shifts from −1.47 to +2.45 mm/s, so one outside that range may be further off."], "values": {"sites": {"Au1": {"isomer_shift_mm_per_s": null, "quadrupole_splitting_mm_per_s": 1.19, "Vzz_1e21_V_per_m2": 11.1, "asymmetry": 0.3, "Vzz_axis": "at 77° to its shortest bond (to Si)"}, "Au2": {"isomer_shift_mm_per_s": null, "quadrupole_splitting_mm_per_s": -1.8, "Vzz_1e21_V_per_m2": -17.0, "asymmetry": 0.05, "Vzz_axis": "at 24° to its shortest bond (to Si)"}, "Au3": {"isomer_shift_mm_per_s": null, "quadrupole_splitting_mm_per_s": 2.84, "Vzz_1e21_V_per_m2": 26.1, "asymmetry": 0.38, "Vzz_axis": "at 85° to its shortest bond (to Si)"}}}, "structure": {"cell": {"a": 15.899, "b": 4.227, "c": 7.575, "beta": 114.35}, "sites": [["Ca", "4i", 0.1546, 0, 0.0743], ["Au", "4i", 0.038, 0, 0.3496], ["Au", "4i", 0.3194, 0, 0.6114], ["Au", "4i", 0.3784, 0, 0.2584], ["Si", "4i", 0.1808, 0, 0.665], ["Si", "4i", 0.4883, 0, 0.8385]], "relaxed_in": "r²SCAN", "starting_structure": "a calculated one from the Alexandria database"}, "ground_state": {"method": "r²SCAN", "program": "dft", "energy_above_hull_meV_per_atom": 52, "magnetic_order": "none"}, "notes_on_the_results": {"notes": ["The parameters are for atoms at rest. Velocities are for the γ ray of 77.3 keV. The splitting has the sign of eQVzz, for the ground level's tabulated quadrupole moment Q of +547 mb (Stone, IAEA, INDC(NDS)-0833, 2021). A site's number counts its element's sites in the structure's order.", "At Au1 the isomer shift comes out as +2.66 mm/s.", "At Au2 the isomer shift comes out as +3.33 mm/s.", "At Au3 the isomer shift comes out as +4.30 mm/s.", "By Löwdin's projections in the DFT code, Au1's d orbitals hold 9.62 electrons, and dxy + dx²−y² − (dxz + dyz)/2 − dz² is −0.09, with z along the axis of Vzz; Au2's d orbitals hold 9.62 electrons, and dxy + dx²−y² − (dxz + dyz)/2 − dz² is +0.09, with z along the axis of Vzz; Au3's d orbitals hold 9.60 electrons, and dxy + dx²−y² − (dxz + dyz)/2 − dz² is −0.11, with z along the axis of Vzz. These counts move charge from anions to cations, so they compare only between sites with like neighbours, and to about 0.03 electron. A positive imbalance makes Vzz more positive, but uneven p orbitals, which aren't counted, often outweigh it.", "The isomer shift is against a source in Pt, from the density at the nucleus by a straight line that is fitted to the measured shifts of 12 sites. It misses those by nearly a fifth of their range, so the shift isn't given as a value."]}, "run_times": {"this_property": ["r²SCAN single point with electric field gradients (12 atoms, 972 k-points): 38 s on 16 vCPUs (Intel Xeon).", "r²SCAN single point with electric field gradients on a coarser k-mesh as a check (12 atoms, 432 k-points): 88 s on 4 vCPUs (Intel Xeon).", "r²SCAN single point (12 atoms, 432 k-points): 17 s on 16 vCPUs (AMD EPYC).", "Together these used 21 vCPU-minutes."]}}